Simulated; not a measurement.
{"step": "cyclo[CH(SiI3)CHCHCHCH]* → cyclo[CH(SiI2)CHCHCHCH]* + I*", "face": "tetragonal MoSi₂(112)", "about": "Part of a network of reactions for the thermal atomic layer deposition of MoSi2 on itself. The slab was cut from the crystal at rev-vdW-DF2's lattice (a = 3.215, c = 7.867 Å), and is 8.3 Å thick, with its lowest 57% of atoms held and Si outermost. In rev-vdW-DF2 it had the lowest surface energy of 19 endings of 9 low-index faces that aren't polar, each in its smallest cell, at chemical potentials midway between those of the film's equilibria with its two neighbouring solids. In rev-vdW-DF2's tests of this slab with Cl, CO and an adatom, a finer k-mesh than the energies' moved an energy of adsorption by up to 0.02 eV (1.8%), a wider cell (where the site was the same) by 0.03 eV (2.3%), and more held layers by 0.09 eV (7.4%), where the percentages are of those energies' mean size. Its outer atoms shift off their symmetric places, in patterns that lie within 0.02 eV a cell of one another. The film is taken to be this form of the crystal, though it may grow in another, or be amorphous.", "method": "Plane-wave PAW DFT in our DFT code. rev-vdW-DF2 made the structures and vibrations, from starts that learned potentials proposed, and r²SCAN+rVV10, optB88-vdW and RPBE are single points on those structures. optB88-vdW is close kin to rev-vdW-DF2, so their agreement shows little, and RPBE has no dispersion, so it binds large fragments too weakly. A star marks what is adsorbed. Each fragment is alone in its cell on a clean face, where a film that grows is crowded and rough. Energies are electronic, with no zero-point energy unless they say so. The slab is Mo24Si60, with its lowest 48 atoms held, in a cell of 1.24 nm² by 27.5 Å, with a dipole correction. Its k-mesh is 2×2 shifted for structures and 3×3 for energies, which are extrapolated from a Gaussian smearing of 0.2 eV. Each energy had a search for lower electronic states. rev-vdW-DF2's also tested for a magnet, and the other methods have spin only where it found one. Wavenumbers are with the slab held still, so by the reduced mass the stretch of a bond to one of its atoms is too low, by up to about half where that atom is much the lighter. Reactants and products are each at their lowest found, and apart, from runs that aren't among those timed here. For a metal complex that any cycle doses, a whole silane, H2, O2, O3 and N2O, that is only among the forms in which it lands from the gas. Free molecules and solids were relaxed in rev-vdW-DF2 too, in cells and meshes of their own, and each method has one cutoff for them and the slab. Atoms count as bonded within 1.22 times the sum of their covalent radii plus 0.1 Å, and hollows of different stacking aren't told apart.", "search": "The learned potential PET-MAD began 18 scans and 40 guesses with the bonds half made, and refined the lowest, which it also tried at 24 other places. Another learned potential climbed from 32 copies of the lowest tops. DFT tried 2 of the lowest paths, and a lower one may exist. Moves between sites and conformers are taken to be faster than the step. One calculator jumped between all these structures, which is the likely cause of any warning on its trajectory's energy.", "known_errors": ["Against 15 barriers of small molecules on Ru, Rh, Ir and NiAl, derived from measurements (three are those of functionals that match molecular beams, one of them RPBE), the mean absolute error was 0.41 eV (46% of the mean size) in rev-vdW-DF2, 0.50 (55%) in r²SCAN+rVV10, 0.35 (39%) in optB88-vdW and 0.16 (18%) in RPBE. On average rev-vdW-DF2 put the 7 from the gas 0.56 eV (77%) too low, the 5 splittings on the surface 0.29 eV (31%) too low and the 3 recombinations 0.28 eV (22%) too high. In rev-vdW-DF2, 29 differences between them of over 0.2 eV (0.87 on average) were 58% off, and 86% had the right sign. So rev-vdW-DF2 missed our pass mark (0.2 eV and 25%, with differences under 50% off and 85% right in sign). RPBE met it. Trends between faces are barely tested. No measured case had a halogen, a precursor or a large ligand, or was on Mo or a silicide.", "A random 162 steps were searched again on PET-MAD alone, about three times as hard and from another seed. In rev-vdW-DF2 its top was over 0.1 eV lower (about 14% of a typical barrier) in 24, and that much higher in 11. Only 10 of the lower ones were converged saddles that lead to the products, and those were at most 0.5 eV lower.", "As a test of the program alone, VASP made r²SCAN+rVV10 single points on the same structures for 1099 steps of smaller fragments without spin. Its barriers differed from our DFT code's by a mean 0.004 eV (0.6% of their mean size), and by at most 0.03."], "outcome": "The top is a saddle that was converged on DFT's forces, with a negative curvature along its mode. DFT relaxations from its two sides gave the structures before and after it. Those could stop at 0.05 eV/Å, so either may be a shelf and no true minimum.", "top_above_the_reactants_eV": {"rev-vdW-DF2": 0.41, "r²SCAN+rVV10": 0.63, "optB88-vdW": 0.4, "RPBE": 0.53, "range": "0.23 eV, 47% of their mean size (0.23 eV without RPBE)"}, "top_above_the_free_molecule_eV": {"rev-vdW-DF2": -1.74, "r²SCAN+rVV10": -1.61, "optB88-vdW": -1.83, "RPBE": -0.03, "range": "1.80 eV, 138% of their mean size (0.22 eV without RPBE)", "signs": "too near zero to tell"}, "reaction_energy_eV": {"rev-vdW-DF2": -1.38, "r²SCAN+rVV10": -1.44, "optB88-vdW": -1.26, "RPBE": -0.92, "range": "0.52 eV, 42% of their mean size (0.18 eV without RPBE)", "signs": "agree"}, "rates": {"about": "By transition-state theory, at kT/h over the highest in free energy of the top and the two sides, with no tunnelling, diffusion or count of equivalent paths. Where two fragments meet, a constant is per site, and is to be multiplied by both coverages. The adsorbate's atoms vibrate harmonically on a rigid slab, with imaginary modes and those under 50 cm⁻¹ raised to that, which understates the entropy of what is loosely bound.", "°C": [200, 300, 400], "forward": {"rev-vdW-DF2_zero_point_change_to_the_top_eV": -0.04, "rev-vdW-DF2_prefactor_over_the_top_at_300_°C_per_s": "5.5e+12", "log10_rate_constant_per_s": {"rev-vdW-DF2": [8.8, 9.5, 10.0], "r²SCAN+rVV10": [6.4, 7.5, 8.3], "optB88-vdW": [8.8, 9.5, 10.1], "RPBE": [7.4, 8.4, 9.1], "range": [2.4, 2.0, 1.8], "range_without_RPBE": [2.4, 2.0, 1.8]}}, "backward": {"rev-vdW-DF2_zero_point_change_to_the_top_eV": -0.03, "rev-vdW-DF2_prefactor_over_the_top_at_300_°C_per_s": "3.5e+13", "log10_rate_constant_per_s": {"rev-vdW-DF2": [-5.2, -1.9, 0.5], "r²SCAN+rVV10": [-8.3, -4.4, -1.7], "optB88-vdW": [-4.0, -0.9, 1.3], "RPBE": [-1.7, 1.0, 2.9], "range": [6.6, 5.4, 4.6], "range_without_RPBE": [4.3, 3.5, 3.0]}}, "from_the_gas": {"about": "Of an ideal gas that is trapped at every collision, and then either leaves or takes this step, on 15 sites a nm².", "collisions_per_site_and_s_at_10_Pa": [3700.0, 3400.0, 3100.0], "log10_chance_per_collision": {"rev-vdW-DF2": [0.0, 0.0, 0.0], "r²SCAN+rVV10": [0.0, 0.0, 0.0], "optB88-vdW": [0.0, 0.0, 0.0], "RPBE": [-7.2, -7.2, -7.1], "range": [7.2, 7.2, 7.1], "range_without_RPBE": [0.0, 0.0, 0.0]}}}, "in_rev-vdW-DF2": {"apart": {"cyclo[CH(SiI3)CHCHCHCH]*": "C to 1 Si (×2)", "I*": "I to 1 Si", "cyclo[CH(SiI2)CHCHCHCH]*": "I to 1 Si; Si to 1 Mo and 1 Si; C to 1 Si (×4)"}, "along_the_path": {"before": {"eV_against_the_top_on_the_structures_mesh": -0.37, "parting_Si2–I3_Å": 2.49, "bonded": "C to 1 Si (×2)"}, "top": {"eV_against_the_top_on_the_structures_mesh": 0.0, "parting_Si2–I3_Å": 2.95, "bonded": "I to 1 Si (×2); C to 1 Si (×2)"}, "after": {"eV_against_the_top_on_the_structures_mesh": -0.05, "parting_Si2–I3_Å": 3.67, "bonded": "I to 1 Si (×2); C to 1 Si (×2)"}}, "at_the_top": {"bonds_to_the_slab_Å": {"I1–Si(s)": [2.84], "I3–Si(s)": [2.65], "C7–Si(s)": [2.02], "C13–Si(s)": [2.0]}, "own_bonds_Å": {"I1–Si2": 2.7, "Si2–I3": 2.95, "Si2–I4": 2.53, "Si2–C5": 1.94, "C5–C7": 1.56, "C7–C9": 1.49, "C9–C11": 1.35, "C5–C13": 1.55, "C11–C13": 1.49}, "bader_charge_e": -1.43, "bader_charges_e": {"I1": -0.33, "Si2": 1.23, "I3": -0.33, "I4": -0.41, "C5": -0.61, "C7": -0.51, "C9": -0.05, "C11": -0.05, "C13": -0.53}, "work_function_eV": {"clean": 4.58, "with_it": 4.92}, "largest_move_of_a_slab_atom_Å": 0.64, "wavenumbers_cm-1": "27i 23 25 32 46 55 65 71 89 131 136 191 219 265 270 318 340 484 613 674 723 749 768 865 878 905 978 992 1006 1050 1091 1103 1133 1194 1224 1320 1538 2776 2935 2944 3094 3113", "structure_Å": "I1 0.00 0.00 2.84; Si2 0.20 -2.57 3.62; I3 2.99 -2.81 2.69; I4 -1.28 -2.94 5.64; C5 -0.65 -3.47 2.13; H6 -0.13 -2.96 1.28; C7 -0.42 -5.01 2.10; H8 0.42 -5.36 2.72; C9 -1.75 -5.56 2.46; H10 -1.91 -6.62 2.66; C11 -2.72 -4.62 2.44; H12 -3.78 -4.80 2.63; C13 -2.19 -3.28 2.06; H14 -2.58 -2.45 2.67; Si(s) 0.14 0.51 0.05; Si(s) 3.45 -2.77 0.07; Si(s) 0.02 -5.55 0.21; Si(s) -2.69 -2.87 0.18"}}, "notes": ["cyclo[CH(SiI3)CHCHCHCH]* is taken as it lands from the gas, with no full bond from its Si to the slab. A form with one may be much lower, and may be the one in which it lands on another face."], "doubts": ["Some of these results are doubtful; see the notes after them."], "notes_on_the_results": {"doubts": ["cyclo[CH(SiI2)CHCHCHCH]* moves an atom of the slab by 0.99 Å, so it doesn't simply lie on the face as that was cut."]}, "run_times": ["a search for a fragment's poses with the learned potential PET-MAD (98 atoms): 1,176 s on 16 vCPUs (Intel Xeon).", "a search for a step's saddles with the learned potential PET-MAD (98 atoms): 656 s on 16 vCPUs (AMD EPYC).", "rev-vdW-DF2 search for a saddle and its ends in our DFT code, with the learned potential PET-MAD choosing the steps, 2 runs (98 atoms): 370 to 927 s each on 16 vCPUs (AMD EPYC).", "rev-vdW-DF2 relaxation of a slab in our DFT code (84 atoms): 23 s on 16 vCPUs (AMD EPYC).", "rev-vdW-DF2 single point on a slab in our DFT code, with a search for lower electronic states, 3 runs (84 to 98 atoms): 18 to 304 s each on 16 vCPUs (AMD EPYC).", "r²SCAN+rVV10 single point on a slab in our DFT code, with a search for lower electronic states, 2 runs (84 to 98 atoms): 123 to 239 s each on 16 vCPUs (AMD EPYC, Intel Xeon).", "optB88-vdW single point on a slab in our DFT code, with a search for lower electronic states, 2 runs (84 to 98 atoms): 34 to 63 s each on 16 vCPUs (AMD EPYC).", "RPBE single point on a slab in our DFT code, with a search for lower electronic states, 2 runs (84 to 98 atoms): 23 to 60 s each on 16 vCPUs (AMD EPYC, Intel Xeon).", "searches for saddles and their ends with a learned potential, and not DFT (98 atoms): 19 s on one shared H100.", "rev-vdW-DF2 force constants of an adsorbate by finite differences in our DFT code, 3 runs (98 atoms): 629 to 1,063 s each on 16 vCPUs (Intel Xeon)."]}